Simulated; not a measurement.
{"formula": "CaRh6Se8", "space_group": "R-3", "property": "Bader charges", "method": {"name": "r²SCAN, with Bader's analysis of the density", "program": "our DFT code", "known_error": "In our tests on over 100 crystals, our DFT code's and VASP's mean charges of an element differed by 0.01 e in the median, and by about 0.3 e at most, in perchlorates, where our DFT code's match a calculation with all the electrons."}, "notes": ["A Bader charge is not an oxidation state: in a salt it's usually smaller, and in an alloy it also counts how the atoms share the space.", "Our own script averages the atoms' charges, and gives any maximum of the density on a bond between two like atoms of a non-metal or metalloid to those atoms.", "Electrons between the atoms, as in an electride, count as an atom's unless the density has a maximum there."], "structure": {"cell": {"a": 9.427, "c": 11.563}, "sites": [["Ca", "3a", 0, 0, 0], ["Rh", "18f", 0.0211, 0.1996, 0.3871], ["Se", "6c", 0, 0, 0.2462], ["Se", "18f", 0.0059, 0.3885, 0.2477]], "relaxed_in": "r²SCAN", "starting_structure": "a calculated one from the Alexandria database"}, "values": {"mean_charges_e": {"Ca": 1.5, "Rh": 0.23, "Se": -0.36}, "mean_basin_volumes_Å3": {"Ca": 14.2, "Rh": 15.9, "Se": 23.4}}, "ground_state": {"method": "r²SCAN", "program": "our DFT code", "energy_above_hull_meV_per_atom": 112, "magnetic_order": "none"}, "run_times": {"this_property": ["Our DFT code, r²SCAN single point with Bader charges (15 atoms, 324 k-points): 20 s on 16 vCPUs (Intel Xeon)."]}}